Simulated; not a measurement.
{"material": "amorphous Ca₀.₆Al₀.₄O₁.₂ on monolayer MoTe₂", "family": "amorphous insulators on monolayer channels", "design": {"channel": "MoTe2", "host": "Ca", "guest": "Al", "share": 0.4, "nitrogen": 0}, "what": "one periodic stack of amorphous Ca₀.₆Al₀.₄O₁.₂ and monolayer MoTe₂, with two interfaces", "formula": "Al30Ca45Mo12H8O94Te24", "method": "A stack is periodic, with one perfect trigonal prismatic sheet of 12 formula units between the two faces of a film of the insulator. The film was melted and quenched alone by the learned potential PET-MAD, with every mass set to 25 u, and four hydrogens on each face, which extra anions balance (two H₂O in an oxide). Restraints kept it within 21 Å, the anions apart, and each hydrogen on an anion near its face. That potential, with D3's dispersion, laid the sheet on the film and set the stack's height. Then r²SCAN+rVV10 relaxed its atoms for up to about eight steps at Γ, and r²SCAN at one other k-point lined up the sheet and the film's middle by the potentials at their atoms. The insulator's edges are medians over 6 cells of the glass alone, which PET-MAD quenched and r²SCAN relaxed. They are from PBE0 with 1/ε∞ of exact exchange, in one snapshot of PET-MAD's zero-point and 300 K vibrations. The sheet is cut from the 2H crystal, as r²SCAN+rVV10 relaxes that. Its edges are the free sheet's in HSE06, each moved as spin–orbit coupling moves r²SCAN's. The code is our DFT code, but for the crystal, the spin–orbit shifts and the glass's ε∞, which are VASP's.", "check_against_measurements": {"summary": "This method failed its check, against 20 barriers for holes by photoemission on MoS₂ and WS₂ of one or more layers. A change of insulator was 1.31 eV off (root mean square), where 0.5 was allowed and predicting no change gives 1.28. The values were 1.0 eV off, and the worst, one each of TiO₂ and ZnO, 2.5 eV. Three changes of channel on silica were 0.95 eV off, against 0.57. Six conduction edges by internal photoemission were from 0.4 eV too low to 1.4 eV too high. These figures are from before hydrogen was tethered to the anions in the melt. The channel's gap, which the barrier for electrons subtracts, is unchecked, as are the density, the permittivity and the bonds.", "properties": {}}, "caveats": ["The barriers rest on the dipoles of the film's faces, which the potential and the assumed amount of hydrogen set, and the standard errors leave that out. The potential feels no long-range field, and nothing keeps a film unpolarised. So a stack's barriers are for the film's middle, between faces whose own can differ by 2 eV. An insulator that is grown on a sheet may meet it quite differently, and its screening of the sheet's gap isn't included.", "A stack has a gap if r²SCAN gives it over 0.3 eV at its one k-point. The others are averaged in, and the mean is unsound if they are the majority.", "By our own rule, a cell is partly crystallised if its cations' strongest Bragg peak is over half a perfect crystal's. Glassy ones have 0.15 to 0.4 of it, and some lie between.", "The hybrid's gaps of these glasses can miss those of real films by about 2 eV either way. Silica's is 9.9 eV against a measured 8.9 (Afanas'ev and Stesmans, 2000).", "The quick quench leaves defects in some films, such as molecules of water, or silicon with under four anions."], "this_stack": {"electron_barrier_ev": 2.502, "hole_barrier_ev": 2.12, "r2scan_gap_at_one_k_point_ev": 1.409}, "mean_of_all_stacks": {"electron_barrier_ev": 2.699, "hole_barrier_ev": 1.922, "percent_with_a_gap": 100.0}, "partly_crystallised": false, "strongest_bragg_peak_of_the_cations": 0.195, "closest_pair_across_without_hydrogen": {"atoms": "Te–O", "angstrom": 2.85}, "hydrogens_on_no_anion": 0, "oxygens_with_two_or_more_hydrogens": 0, "quench_ps": 14.7, "structure_from_learned_potential": {"lattice_angstrom": [[12.271, 0.0, 0.0], [-6.135, 10.627, 0.0], [0.0, 0.0, 27.415]], "sites_fractional": [["Mo", 0.11, 0.6519, 0.0582], ["Te", 0.7772, 0.3173, 0.9923], ["Te", 0.7796, 0.3189, 0.1248], ["Mo", 0.2796, 0.9871, 0.0598], ["Te", 0.9437, 0.6514, 0.993], ["Te", 0.9444, 0.65, 0.1249], ["Mo", 0.1135, 0.1521, 0.0591], ["Te", 0.779, 0.8164, 0.9943], ["Te", 0.7778, 0.8183, 0.1253], ["Mo", 0.2794, 0.4847, 0.0589], ["Te", 0.9467, 0.1509, 0.9931], ["Te", 0.9468, 0.1529, 0.1236], ["Mo", 0.4458, 0.8173, 0.0593], ["Te", 0.1114, 0.484, 0.9934], ["Te", 0.1096, 0.4842, 0.1224], ["Mo", 0.4459, 0.3184, 0.0591], ["Te", 0.1111, 0.9826, 0.9955], ["Te", 0.1122, 0.9854, 0.1253], ["Mo", 0.6124, 0.6509, 0.0595], ["Te", 0.2797, 0.3177, 0.9932], ["Te", 0.2798, 0.3189, 0.1246], ["Mo", 0.78, 0.9847, 0.0589], ["Te", 0.4467, 0.6507, 0.9939], ["Te", 0.445, 0.6501, 0.1248], ["Mo", 0.6129, 0.1536, 0.0592], ["Te", 0.2799, 0.8209, 0.9941], ["Te", 0.2762, 0.8175, 0.1232], ["Mo", 0.7794, 0.4841, 0.0588], ["Te", 0.445, 0.1516, 0.9934], ["Te", 0.4469, 0.1533, 0.1252], ["Mo", 0.944, 0.816, 0.0605], ["Te", 0.6125, 0.4841, 0.9934], ["Te", 0.6133, 0.4846, 0.1246], ["Mo", 0.9427, 0.317, 0.058], ["Te", 0.6123, 0.9849, 0.9942], ["Te", 0.6141, 0.9867, 0.1239], ["O", 0.3956, 0.4067, 0.5366], ["Al", 0.32, 0.0189, 0.4375], ["Ca", 0.8366, 0.5134, 0.6153], ["Ca", 0.7429, 0.8949, 0.7093], ["O", 0.8184, 0.1179, 0.3417], ["Ca", 0.6892, 0.8241, 0.2525], ["O", 0.2258, 0.118, 0.9055], ["O", 0.4671, 0.054, 0.6197], ["O", 0.0731, 0.2053, 0.7066], ["O", 0.2334, 0.8525, 0.6849], ["O", 0.9327, 0.965, 0.8818], ["O", 0.7636, 0.2765, 0.7818], ["O", 0.2196, 0.5042, 0.5888], ["O", 0.0123, 0.281, 0.5985], ["Al", 0.9057, 0.6802, 0.254], ["Al", 0.758, 0.5702, 0.7269], ["Ca", 0.6028, 0.0179, 0.3764], ["O", 0.1066, 0.398, 0.4998], ["O", 0.6432, 0.3376, 0.6225], ["O", 0.6861, 0.569, 0.354], ["O", 0.0068, 0.3501, 0.3009], ["Al", 0.07, 0.4133, 0.5592], ["Ca", 0.4374, 0.0069, 0.5373], ["O", 0.9386, 0.4445, 0.553], ["O", 0.3758, 0.1839, 0.4312], ["O", 0.1025, 0.0405, 0.6316], ["O", 0.3054, 0.7829, 0.3082], ["O", 0.5999, 0.9717, 0.291], ["Ca", 0.9857, 0.2063, 0.4604], ["Ca", 0.5964, 0.2406, 0.4409], ["O", 0.0204, 0.642, 0.2385], ["O", 0.5225, 0.869, 0.5215], ["Al", 0.8001, 0.6584, 0.4653], ["O", 0.8898, 0.1789, 0.8569], ["Al", 0.8821, 0.2998, 0.8272], ["O", 0.0386, 0.8641, 0.7935], ["Ca", 0.6769, 0.9492, 0.5935], ["O", 0.5027, 0.3739, 0.294], ["O", 0.6469, 0.4141, 0.7388], ["O", 0.3289, 0.5097, 0.8411], ["O", 0.8682, 0.7999, 0.2409], ["O", 0.6288, 0.1463, 0.6954], ["Al", 0.3872, 0.7246, 0.5421], ["Al", 0.3848, 0.6734, 0.8454], ["O", 0.7875, 0.8675, 0.7888], ["Al", 0.4391, 0.9152, 0.2786], ["Al", 0.6152, 0.1866, 0.6331], ["O", 0.5591, 0.9974, 0.8636], ["Ca", 0.2448, 0.8286, 0.7733], ["Ca", 0.4632, 0.5629, 0.4803], ["Al", 0.3604, 0.4921, 0.5801], ["O", 0.2983, 0.9884, 0.8451], ["O", 0.8992, 0.7858, 0.5055], ["O", 0.8986, 0.7091, 0.4133], ["Ca", 0.4117, 0.3183, 0.3689], ["O", 0.4685, 0.651, 0.5654], ["O", 0.3115, 0.552, 0.3344], ["O", 0.9843, 0.0753, 0.3955], ["O", 0.4996, 0.1996, 0.8408], ["O", 0.2872, 0.6847, 0.8913], ["O", 0.9751, 0.7372, 0.5944], ["O", 0.7457, 0.2368, 0.2603], ["O", 0.5531, 0.746, 0.8576], ["Al", 0.1655, 0.5318, 0.4557], ["Al", 0.3341, 0.6955, 0.3534], ["O", 0.7152, 0.9292, 0.4155], ["Ca", 0.7675, 0.2155, 0.5291], ["Al", 0.4591, 0.0372, 0.8313], ["O", 0.7148, 0.5908, 0.583], ["O", 0.0165, 0.3405, 0.784], ["Ca", 0.1809, 0.3885, 0.6612], ["O", 0.1124, 0.407, 0.4077], ["Ca", 0.1131, 0.766, 0.5305], ["Ca", 0.062, 0.5842, 0.8733], ["O", 0.5821, 0.2115, 0.5216], ["O", 0.0867, 0.1111, 0.4938], ["Ca", 0.3686, 0.4643, 0.2748], ["O", 0.8335, 0.0498, 0.2466], ["O", 0.343, 0.4121, 0.7529], ["O", 0.4851, 0.7896, 0.3763], ["Al", 0.7515, 0.109, 0.2824], ["O", 0.575, 0.6293, 0.279], ["Al", 0.9652, 0.7019, 0.8108], ["O", 0.0313, 0.098, 0.7933], ["Al", 0.9033, 0.4706, 0.4895], ["Al", 0.9327, 0.8787, 0.2972], ["O", 0.1559, 0.5355, 0.6959], ["O", 0.4629, 0.0155, 0.4345], ["O", 0.9855, 0.7099, 0.8742], ["Al", 0.8464, 0.6217, 0.3579], ["Al", 0.7676, 0.2001, 0.7287], ["Ca", 0.5309, 0.2088, 0.7498], ["Ca", 0.9717, 0.4856, 0.7321], ["O", 0.4155, 0.8273, 0.2236], ["O", 0.0617, 0.6415, 0.7906], ["Ca", 0.2369, 0.6893, 0.6432], ["O", 0.8111, 0.6206, 0.7885], ["O", 0.785, 0.5151, 0.4882], ["Ca", 0.2108, 0.6646, 0.2377], ["Ca", 0.0221, 0.8072, 0.6726], ["O", 0.8861, 0.2969, 0.6863], ["Ca", 0.4116, 0.8171, 0.4461], ["O", 0.954, 0.7494, 0.3168], ["Ca", 0.8779, 0.3325, 0.3746], ["Ca", 0.2943, 0.0529, 0.6487], ["Al", 0.3897, 0.4178, 0.8165], ["Al", 0.3398, 0.1531, 0.8606], ["Al", 0.8798, 0.2056, 0.636], ["Al", 0.8332, 0.9983, 0.3728], ["Ca", 0.5871, 0.3897, 0.5526], ["Ca", 0.7178, 0.874, 0.4924], ["O", 0.1947, 0.9245, 0.3967], ["O", 0.2862, 0.772, 0.5675], ["O", 0.6634, 0.6714, 0.4569], ["O", 0.2267, 0.4905, 0.2313], ["O", 0.3008, 0.2532, 0.8277], ["O", 0.8898, 0.5981, 0.6916], ["Ca", 0.2292, 0.195, 0.7522], ["O", 0.4047, 0.0348, 0.2854], ["Al", 0.633, 0.5271, 0.2928], ["Ca", 0.7487, 0.9819, 0.8435], ["O", 0.3724, 0.195, 0.7054], ["O", 0.3182, 0.6312, 0.4885], ["Al", 0.0074, 0.063, 0.6719], ["O", 0.2511, 0.9497, 0.4948], ["Ca", 0.474, 0.9411, 0.6928], ["O", 0.7658, 0.536, 0.2631], ["Ca", 0.6042, 0.6695, 0.6291], ["O", 0.9123, 0.5246, 0.3532], ["Al", 0.8431, 0.7403, 0.5672], ["O", 0.8725, 0.0579, 0.6453], ["Ca", 0.2095, 0.9466, 0.3154], ["O", 0.5469, 0.4793, 0.8304], ["O", 0.785, 0.8428, 0.5812], ["O", 0.8405, 0.3248, 0.4582], ["Ca", 0.0475, 0.1764, 0.3167], ["Ca", 0.2781, 0.2597, 0.4806], ["Ca", 0.23, 0.5145, 0.7681], ["O", 0.0759, 0.0131, 0.2973], ["O", 0.6527, 0.2249, 0.3655], ["O", 0.8154, 0.0933, 0.7483], ["O", 0.2429, 0.3127, 0.335], ["O", 0.5756, 0.8437, 0.6612], ["Ca", 0.6925, 0.4129, 0.8275], ["Ca", 0.9794, 0.0552, 0.5635], ["Al", 0.2456, 0.425, 0.3765], ["O", 0.4541, 1.0, 0.77], ["O", 0.0549, 0.5911, 0.4705], ["O", 0.8797, 0.4184, 0.86], ["O", 0.3448, 0.7171, 0.7915], ["Ca", 0.0769, 0.1737, 0.8723], ["O", 0.3551, 0.4279, 0.4207], ["O", 0.8064, 0.8797, 0.3285], ["O", 0.3964, 0.4683, 0.6387], ["Al", 0.9487, 0.9339, 0.7781], ["Ca", 0.0806, 0.6981, 0.3964], ["Ca", 0.0383, 0.9492, 0.4416], ["Ca", 0.8924, 0.4387, 0.2698], ["O", 0.2377, 0.664, 0.4053], ["O", 0.8274, 0.0715, 0.5209], ["Ca", 0.5736, 0.2287, 0.2917], ["Ca", 0.4843, 0.4115, 0.697], ["Ca", 0.1, 0.9151, 0.879], ["O", 0.7336, 0.1585, 0.6075], ["Ca", 0.6465, 0.6653, 0.7964], ["Al", 0.9792, 0.1898, 0.7604], ["O", 0.9523, 0.9347, 0.7123], ["O", 0.6714, 0.645, 0.7078], ["Ca", 0.63, 0.7218, 0.3745], ["H", 0.8658, 0.0887, 0.2154], ["H", 0.0943, 0.4137, 0.297], ["H", 0.1712, 0.4274, 0.2086], ["H", 0.4647, 0.8713, 0.1955], ["H", 0.5636, 0.7027, 0.885], ["H", 0.8909, 0.9102, 0.9091], ["H", 0.5627, 0.0124, 0.8981], ["H", 0.3015, 0.6597, 0.9228]]}, "structure_after_r2scan": {"lattice_angstrom": [[12.271, 0.0, 0.0], [-6.135, 10.627, 0.0], [0.0, 0.0, 27.415]], "sites_fractional": [["Mo", 0.0491, 0.6486, 0.0564], ["Te", 0.7172, 0.3012, 0.9874], ["Te", 0.7207, 0.3021, 0.1256], ["Mo", 0.2347, 0.9693, 0.0574], ["Te", 0.8819, 0.6338, 0.9885], ["Te", 0.884, 0.6333, 0.1256], ["Mo", 0.0526, 0.1472, 0.0559], ["Te", 0.7196, 0.7997, 0.9882], ["Te", 0.716, 0.8003, 0.1249], ["Mo", 0.2319, 0.4668, 0.0559], ["Te", 0.8857, 0.1342, 0.9877], ["Te", 0.8854, 0.1342, 0.1227], ["Mo", 0.37, 0.786, 0.0551], ["Te", 0.0505, 0.4679, 0.996], ["Te", 0.0508, 0.4671, 0.1162], ["Mo", 0.37, 0.2855, 0.0562], ["Te", 0.0521, 0.9643, 0.9979], ["Te", 0.0521, 0.9676, 0.1181], ["Mo", 0.5517, 0.648, 0.056], ["Te", 0.2189, 0.3001, 0.9877], ["Te", 0.2177, 0.3008, 0.1243], ["Mo", 0.7331, 0.9665, 0.0556], ["Te", 0.3856, 0.6326, 0.9878], ["Te", 0.3845, 0.6343, 0.1231], ["Mo", 0.5539, 0.1519, 0.0574], ["Te", 0.2158, 0.8025, 0.9889], ["Te", 0.2173, 0.7991, 0.1238], ["Mo", 0.7333, 0.4669, 0.0569], ["Te", 0.3869, 0.1342, 0.9885], ["Te", 0.3863, 0.1362, 0.1255], ["Mo", 0.8693, 0.7852, 0.0579], ["Te", 0.5521, 0.4661, 0.9962], ["Te", 0.5515, 0.4671, 0.1166], ["Mo", 0.8694, 0.2863, 0.0556], ["Te", 0.5524, 0.9695, 0.9964], ["Te", 0.553, 0.9684, 0.1143], ["O", 0.4077, 0.4042, 0.538], ["Al", 0.3321, 0.0182, 0.438], ["Ca", 0.8493, 0.5125, 0.6162], ["Ca", 0.7587, 0.8943, 0.7089], ["O", 0.8288, 0.1201, 0.3416], ["Ca", 0.7024, 0.829, 0.2535], ["O", 0.2311, 0.1195, 0.9088], ["O", 0.4785, 0.0531, 0.6221], ["O", 0.0888, 0.2077, 0.7074], ["O", 0.2467, 0.8538, 0.6873], ["O", 0.9405, 0.9638, 0.881], ["O", 0.7759, 0.2785, 0.7824], ["O", 0.2321, 0.5033, 0.5884], ["O", 0.0235, 0.282, 0.5986], ["Al", 0.9152, 0.6845, 0.2527], ["Al", 0.7724, 0.5729, 0.7281], ["Ca", 0.6131, 0.0191, 0.376], ["O", 0.1179, 0.3965, 0.4994], ["O", 0.6565, 0.3368, 0.6244], ["O", 0.7013, 0.5801, 0.3527], ["O", 0.0232, 0.3636, 0.3001], ["Al", 0.0822, 0.4135, 0.5588], ["Ca", 0.4487, 0.0044, 0.5397], ["O", 0.9502, 0.4445, 0.5528], ["O", 0.3855, 0.1825, 0.4333], ["O", 0.118, 0.0427, 0.6317], ["O", 0.3189, 0.7824, 0.3075], ["O", 0.6111, 0.9698, 0.2883], ["Ca", 0.9957, 0.2048, 0.461], ["Ca", 0.6074, 0.2395, 0.4425], ["O", 0.0286, 0.6456, 0.2358], ["O", 0.5331, 0.8677, 0.5219], ["Al", 0.8122, 0.6596, 0.4651], ["O", 0.9013, 0.1823, 0.8578], ["Al", 0.8953, 0.3037, 0.8276], ["O", 0.0532, 0.8665, 0.7959], ["Ca", 0.6899, 0.9491, 0.5942], ["O", 0.5145, 0.3781, 0.2959], ["O", 0.6574, 0.4193, 0.7422], ["O", 0.3404, 0.5247, 0.8422], ["O", 0.8805, 0.806, 0.2398], ["O", 0.6407, 0.1457, 0.6971], ["Al", 0.3986, 0.722, 0.5422], ["Al", 0.4041, 0.69, 0.8408], ["O", 0.8022, 0.8689, 0.7885], ["Al", 0.4493, 0.9196, 0.2794], ["Al", 0.6274, 0.1852, 0.6346], ["O", 0.5702, 0.004, 0.8646], ["Ca", 0.2586, 0.8312, 0.7739], ["Ca", 0.4754, 0.5607, 0.4808], ["Al", 0.3729, 0.491, 0.5809], ["O", 0.3107, 0.9956, 0.8497], ["O", 0.9104, 0.7849, 0.5061], ["O", 0.9119, 0.7145, 0.4131], ["Ca", 0.4131, 0.3071, 0.3683], ["O", 0.4811, 0.6491, 0.5652], ["O", 0.3296, 0.5547, 0.3368], ["O", 0.9977, 0.0791, 0.3948], ["O", 0.5091, 0.2078, 0.843], ["O", 0.3084, 0.7182, 0.8823], ["O", 0.9866, 0.7358, 0.5952], ["O", 0.7582, 0.2404, 0.2614], ["O", 0.5704, 0.759, 0.8546], ["Al", 0.1768, 0.5303, 0.4555], ["Al", 0.3474, 0.6978, 0.3539], ["O", 0.7297, 0.9321, 0.4157], ["Ca", 0.7803, 0.2159, 0.5303], ["Al", 0.4701, 0.0464, 0.8337], ["O", 0.7265, 0.5886, 0.5835], ["O", 0.0297, 0.3424, 0.7843], ["Ca", 0.1896, 0.388, 0.6601], ["O", 0.1251, 0.4083, 0.4067], ["Ca", 0.1243, 0.7625, 0.5312], ["Ca", 0.08, 0.5866, 0.8732], ["O", 0.5939, 0.2102, 0.5235], ["O", 0.0965, 0.1083, 0.4938], ["Ca", 0.3801, 0.4677, 0.275], ["O", 0.8523, 0.0578, 0.2479], ["O", 0.3612, 0.4196, 0.7569], ["O", 0.4969, 0.7952, 0.3774], ["Al", 0.7624, 0.1107, 0.2823], ["O", 0.585, 0.6321, 0.2764], ["Al", 0.9804, 0.7037, 0.8123], ["O", 0.045, 0.1009, 0.794], ["Al", 0.9144, 0.4698, 0.4893], ["Al", 0.9456, 0.8842, 0.2964], ["O", 0.1665, 0.5355, 0.6954], ["O", 0.4765, 0.0179, 0.4339], ["O", 0.0025, 0.7115, 0.8758], ["Al", 0.8599, 0.6282, 0.3573], ["Al", 0.7806, 0.2009, 0.7297], ["Ca", 0.5458, 0.2134, 0.7506], ["Ca", 0.9847, 0.4865, 0.7329], ["O", 0.4101, 0.8477, 0.2205], ["O", 0.0777, 0.6441, 0.7914], ["Ca", 0.2514, 0.6926, 0.6444], ["O", 0.8264, 0.6239, 0.7897], ["O", 0.7974, 0.5155, 0.4867], ["Ca", 0.2201, 0.6707, 0.2364], ["Ca", 0.0346, 0.8069, 0.673], ["O", 0.899, 0.2961, 0.6872], ["Ca", 0.4177, 0.8183, 0.4472], ["O", 0.9663, 0.7541, 0.3156], ["Ca", 0.8853, 0.3337, 0.3749], ["Ca", 0.3076, 0.0551, 0.6517], ["Al", 0.4022, 0.4282, 0.8212], ["Al", 0.3489, 0.1601, 0.8639], ["Al", 0.8923, 0.2051, 0.6366], ["Al", 0.8462, 0.0017, 0.3727], ["Ca", 0.5964, 0.3864, 0.555], ["Ca", 0.7268, 0.8741, 0.4926], ["O", 0.206, 0.9263, 0.3969], ["O", 0.298, 0.7694, 0.5681], ["O", 0.6755, 0.6733, 0.4569], ["O", 0.2426, 0.5001, 0.2294], ["O", 0.3093, 0.2631, 0.8332], ["O", 0.9025, 0.5975, 0.6927], ["Ca", 0.2457, 0.2044, 0.7557], ["O", 0.4204, 0.0408, 0.2925], ["Al", 0.6437, 0.5318, 0.2926], ["Ca", 0.7595, 0.9875, 0.8394], ["O", 0.385, 0.1999, 0.708], ["O", 0.3301, 0.6296, 0.4881], ["Al", 0.024, 0.0653, 0.6725], ["O", 0.2658, 0.9423, 0.4946], ["Ca", 0.4877, 0.9394, 0.6964], ["O", 0.7753, 0.5398, 0.2622], ["Ca", 0.6166, 0.67, 0.6295], ["O", 0.9231, 0.5284, 0.3527], ["Al", 0.8545, 0.7383, 0.5678], ["O", 0.8879, 0.0589, 0.6462], ["Ca", 0.2191, 0.9483, 0.316], ["O", 0.5594, 0.4888, 0.8355], ["O", 0.797, 0.8411, 0.5827], ["O", 0.8519, 0.3229, 0.4587], ["Ca", 0.057, 0.1803, 0.3161], ["Ca", 0.2882, 0.2586, 0.482], ["Ca", 0.2465, 0.5202, 0.7667], ["O", 0.0888, 0.0186, 0.2971], ["O", 0.6657, 0.2283, 0.3667], ["O", 0.8284, 0.0942, 0.7499], ["O", 0.2523, 0.3143, 0.3343], ["O", 0.59, 0.8442, 0.6621], ["Ca", 0.7045, 0.4182, 0.829], ["Ca", 0.9901, 0.0499, 0.5638], ["Al", 0.2601, 0.4255, 0.3774], ["O", 0.4634, 0.0059, 0.7727], ["O", 0.0665, 0.5897, 0.4703], ["O", 0.895, 0.4239, 0.8599], ["O", 0.3723, 0.7265, 0.7833], ["Ca", 0.083, 0.1731, 0.8731], ["O", 0.366, 0.4229, 0.4215], ["O", 0.8188, 0.8833, 0.3282], ["O", 0.4074, 0.4691, 0.6401], ["Al", 0.9639, 0.9361, 0.7791], ["Ca", 0.0923, 0.6998, 0.3975], ["Ca", 0.0485, 0.9495, 0.4409], ["Ca", 0.9022, 0.4441, 0.2695], ["O", 0.2484, 0.6646, 0.405], ["O", 0.8385, 0.07, 0.5223], ["Ca", 0.5882, 0.2357, 0.2938], ["Ca", 0.4961, 0.4164, 0.6993], ["Ca", 0.1104, 0.9168, 0.8814], ["O", 0.7454, 0.1571, 0.6087], ["Ca", 0.6608, 0.6676, 0.7959], ["Al", 0.9932, 0.1923, 0.7605], ["O", 0.9698, 0.9374, 0.7132], ["O", 0.6877, 0.6491, 0.7083], ["Ca", 0.6421, 0.7267, 0.3757], ["H", 0.8826, 0.0961, 0.2164], ["H", 0.1008, 0.4302, 0.3136], ["H", 0.1606, 0.4317, 0.2395], ["H", 0.4625, 0.8968, 0.1938], ["H", 0.578, 0.7127, 0.8817], ["H", 0.8869, 0.8938, 0.9016], ["H", 0.5867, 0.0305, 0.8983], ["H", 0.3467, 0.8006, 0.8977]]}, "definitions": "The barrier for holes is the channel's valence edge less the insulator's, and that for electrons is the insulator's conduction edge less the channel's. By our own rule, the glass's valence edge passes over one filled level for every 20 anions, which in oxides usually puts it 0.2 to 0.7 eV under the highest, and with nitrogen can put it further. Its conduction edge passes over up to as many empty levels that are spread over fewer than ten atoms.", "run_times": ["r²SCAN and HSE06 on the channel in our DFT code, 2 runs (3 to 12 atoms): 17 to 235 s each on 16 vCPUs (AMD EPYC, Intel Xeon).", "melt, quench and vibrations of the glass with PET-MAD, 6 runs (121 atoms): 2,445 to 3,901 s each on 4 vCPUs (AMD EPYC).", "r²SCAN relaxation of the glass in our DFT code, 6 runs (121 atoms): 90 to 848 s each on 16 vCPUs (AMD EPYC).", "levels of the glass in our DFT code, once with HSE06 and twice with dielectric-dependent PBE0, 6 runs (121 atoms): 281 to 535 s each on 16 vCPUs (AMD EPYC, Intel Xeon).", "melt and quench of the film with PET-MAD, 16 runs (177 atoms): 2,945 to 3,987 s each on 4 vCPUs (AMD EPYC).", "relaxation of the sheet on the film with PET-MAD and D3, 16 runs (213 atoms): 524 to 851 s each on 4 vCPUs (AMD EPYC, Intel Xeon).", "r²SCAN+rVV10 relaxation of the stack in our DFT code, 15 runs (213 atoms): 108 to 261 s each on 16 vCPUs (AMD EPYC, Intel Xeon).", "r²SCAN+rVV10 relaxation of the stack in our DFT code, with no result as it stopped with an error, 2 runs: 230 to 314 s each on 16 vCPUs (AMD EPYC)."]}